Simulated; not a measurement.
{"film": "NiAl", "face": "NiAl(110)", "precursor": "Ni(CH2CHCH2)2", "co_reactants": ["Al(CH3)3"], "about": "A calculated cycle of thermal atomic layer deposition (ALD), in growth on one face of the film itself, so it says nothing of nucleation on another material. Its values are calculated, and use a measurement only where they say so. The precursor and the process may never have been tried, and volatility wasn't calculated. * marks an adsorbed species, (g) a gas and (s) a solid. Formulas show which atoms are joined, and no multiple bonds.", "caveat": "In rev-vdW-DF2's tests of this slab with Cl, CO and an adatom, a finer k-mesh than the energies' moved an energy of adsorption by up to 0.02 eV (1.2%), a wider cell (where the site was the same) by 0.01 eV (1.1%), and more held layers by 0.04 eV (2.9%), where the percentages are of those energies' mean size.", "series": ["Thermal ALD on NiAl(110) with Al(CH3)3, in which the metal's precursor changes", "Thermal ALD on NiAl(110) from Ni(CH2CHCH2)2, in which the co-reactant changes", "Thermal ALD from Ni(CH2CHCH2)2 and Al(CH3)3, in which the film or its face changes"], "conditions": "Ni(CH2CHCH2)2 at 10 Pa for 2 s, then Al(CH3)3 at 100 Pa for 10 s, each followed by 5 s in vacuum. Single Al(CH3)3 units are in equilibrium with larger molecules, which are taken to land as such units with no barrier.", "method": {"slab": "The slab was cut from the crystal at rev-vdW-DF2's lattice (a = 2.881 Å), and is 6.2 Å thick, with its lowest 50% of atoms held and Al and Ni outermost. In rev-vdW-DF2 it had the lowest surface energy of 8 endings of 5 low-index faces that aren't polar, each in its smallest cell, at chemical potentials midway between those of the film's equilibria with its two neighbouring solids.", "dft": "Plane-wave PAW DFT in our DFT code. Each adsorbed fragment and each step was calculated alone on a slab about 11 to 14 Å wide. Learned potentials proposed poses and paths, and rev-vdW-DF2 gave the structures and the adsorbates' harmonic vibrations. r²SCAN+rVV10, optB88-vdW and RPBE are single points on those. optB88-vdW is close kin to rev-vdW-DF2, so their agreement shows little. RPBE has no dispersion, and can leave a molecule unbound on those structures, which acts as a false barrier to its landing, so its kinetics means little for bulky precursors.", "network": "The steps were listed by rule: the loss of each ligand, the scissions of small fragments, chosen transfers of H and of ligands, and the ways to volatile products. A step outside that list may be faster. A metal complex or silane that any of our cycles doses is taken only in the pose in which it lands, even where a step makes it on the face. Some have a form that is lower by 0.2 to about 2 eV, so such a step can be far too slow. A larger ligand breaks down only by the one or two routes that a rough search with the learned potential PET-MAD found easiest, and takes H in one order. That choice matters: for one Ru precursor, adding other cycles' carbon fragments cut the growth 7 to 600 times, and the precursor's own deposition thousands of times. The co-reactant by itself runs on all this cycle's steps, which depend on the precursor's ligands, so its own deposit, and whether growth counts as self-limited, can differ greatly between cycles on one face.", "rates": "Harmonic transition-state theory, on the adsorbates' own modes less a saddle's lowest, with those under 50 cm⁻¹ raised to that, and ideal gases with their full entropy. There's no tunnelling, and equivalent paths count once. Diffusion and a molecule's landing in its adsorbed state are assumed to have no barrier. An atom joins or leaves a solid, with no barrier, as a bare adatom. On a flat face a lone one usually lies well above the solid, so the last ligand may leave more easily at a real step or island. A metal atom can also do so with one of the face's O, as at a kink, and in a further run with one halogen. Either can give etching, which may or may not be real. Where DFT's layers of a compound film's own elements, or of Al or Zn, gather into islands, atoms also pass straight between those and the solids, which can speed etching as well as growth, though a step's values are a lone adatom's. Other atoms first have to leave theirs.", "simulation": "Our own mean-field rate equations, with 15 sites a nm² and nothing fitted to measurements, ran from the clean face for up to 100 cycles. Residues can go on building up for thousands, so even a growth that isn't marked as still changing may later fall, or stop. By-products never return, one with a metal, Si or B but no C or H leaves no faster than its vapour pressure in that functional allows (where it isn't also a reactant, and the calculated solids and 100 Pa of O2 can make it up; RPBE's is often many powers of ten above the others', and can give false etching), and the face keeps its structure. In a cycle, residues stay on top and block the face, and a solid that their chemical potentials favour is only noted. The precursor was also run by itself, on the steps that all its cycles on this face share, and once more with its metal's carbides, nitrides, oxides and phosphides free to grow and one atomic layer of the film within reach. Any carbon of its own can also become graphite, with no barrier, in a third such run, and in no other. In those three its own O, and its N except on a nitride, are crowded as its other fragments are. No other solid has a surface of its own, so the model can miss the growth of an oxide that ends a real window. The cycles ended sooner only where they repeated exactly, or were very slow to integrate. Any others are marked as still changing if their deposit varied by over 5% plus 0.005 atoms a nm² in the last 30, unless they swing. A swing's mean can depend on the time steps. The metal and each calculated compound of the film's two elements can grow, with no barrier to nucleation or to mixing, though a bare metal atom reaches a compound only through its pure solid, and one atomic layer of the earlier film can react in each cycle, or in the whole of a reactant's run by itself. Many windows rest on that depth. Bare foreign adatoms that are under 1e-20 a site name no solid, unless the face also holds islands of them, or bare carbon chains.", "crowding": "A fragment's binding weakens as in DFT's layers of it, or of one with the same two or more atoms other than H, and steeply beyond the densest, which a small cell can make too sharp for a large ligand. Any other, and NH3, is raised by the layer's spreading pressure times its van der Waals footprint, and if it's volatile by at most its binding. Any attraction in DFT's layers is left out, unless single atoms gather into islands. A gas with a calculated vapour pressure counts as volatile above 1e-4 Pa, a sharp switch that can itself start or stop the growth. Only this cycle's own layers lend their curves, so another cycle on this face may crowd the same fragment differently. A molecule that may lie on top of the layer takes almost no room, so one that evaporates slowly can pile up past a layer. A metal complex's saddle is raised as its reactants are, and any other by the mean of its two sides. There are no hydrogen bonds between unlike species, so NH3 and H2O are hindered too much. In 5678 of our rev-vdW-DF2 calculations of a fragment or a saddle in a layer of another, made after this rule was chosen, the mean rise was 0.52 eV, and 0.80 eV by this rule, whose mean error was 0.50 eV (77% of the rises' mean size). 40% of those layers were of O, CO, Cl or F, and 75% on pure metals. A full layer can jam, since a step's products need their whole size in it, which can give a false lack of growth. Growth can be very sensitive to those sizes: making one residue 7% smaller cut one cycle's a hundredfold, and giving fragments that differ only in H their own sizes, in place of one, moved some onsets by over 200 K, in several functionals alike. The model also assumes that H crowds only H, that bare metal atoms crowd only each other, that a co-reactant's own O, N, halogen, Si, B, Al or Zn species crowd only each other (but for O beside a halide or oxide precursor), and that all the rest crowd each other. In DFT's layers those groups do crowd each other. The assumption stands in for a real layer's defects and for reactions on top of it, so the groups' amounts can add up to more than a real face holds. One further run has a single group. Where a layer was calculated in two cells, and its lone fragment binds more strongly in the wider one than in the narrower, that gain is left out, as is any smaller repulsion."}, "checks_against_measurements": ["This model missed our pass mark against published processes (70% of each outcome right, and temperatures within 50 K, better than guessing their median and 75% in order). So did an earlier version, whose cases guided its changes. It ran at its own doses, on flat faces, and is fitted to no case, but wasn't built blind to any. Growth counted, self-limited or not, at any temperature that the paper tried, unless one foreign solid stayed favoured. The figures are rev-vdW-DF2's. Its new cases are too few for a pass. Of 6 processes that grew the metal, it grew it in 3, but all of those are just old cases with one more dose. In 6 that grew an oxide or a nitride, it grew no metal, but nothing else either. For 7 precursors, its temperatures of decomposition were a mean 219 K from the published ones (42% of the absolute temperature; +162 K with its sign), or 120 K (23%; +40 K) if their carbon can become graphite, against 85 K for guessing their median. Many of the published ones are only upper bounds, and one is disputed. On the old cases, which are no test of the changes, it grew the metal in 19 of the 24 that did (RPBE in 4, and rev-vdW-DF2 in 2 if every adsorbate crowds every other), and wrongly in 3 of the 11 that didn't. It was off by 78 K (16%; +58 K) in 18 lowest reported temperatures of growth, against 47 K for guessing, and by 267 K (50%; +255 K) in 8 of decomposition, or 126 K (24%; +37 K) with graphite, against 86 K. Temperatures outside 50 to 650 °C count as those ends, and without graphite 9 of the 15 precursors didn't decompose below 650 °C. Most of the processes that grew the metal burn the ligands of Ru, Rh or Ir, and none confirms the model's growth from a chloride, or of a silicide or an aluminide.", "Against the tabulated enthalpies of 26 whole reactions of 12 precursors (halides, carbonyls and RuO₄), for each molecule of precursor, the mean absolute error was 1.57 eV (47% of the mean size) in rev-vdW-DF2, 1.59 (47%) in r²SCAN+rVV10, 1.94 (57%) in optB88-vdW and 1.76 (52%) in RPBE. Every one was too far uphill in every method, so the methods' spread doesn't show this error. VASP repeated three of them in all but RPBE, and was a further 0.05 to 0.36 eV uphill (2% to 13% of the error). In rev-vdW-DF2, 93 differences between them of over 0.3 eV (5.1 on average) were 15% off, and 95% had the right sign. So rev-vdW-DF2 missed our pass mark (0.5 eV and 15%). For 3 that burn two precursors' ligands, the mean absolute error was 5.53 eV (8.9% of the mean size) in rev-vdW-DF2, 4.46 (7.1%) in r²SCAN+rVV10, 5.67 (9.1%) in optB88-vdW and 4.88 (7.8%) in RPBE. So rev-vdW-DF2 missed our pass mark (the same).", "Against 15 barriers of small molecules on Ru, Rh, Ir and NiAl, derived from measurements (three are those of functionals that match molecular beams, one of them RPBE), the mean absolute error was 0.41 eV (46% of the mean size) in rev-vdW-DF2, 0.50 (55%) in r²SCAN+rVV10, 0.35 (39%) in optB88-vdW and 0.16 (18%) in RPBE. On average rev-vdW-DF2 put the 7 from the gas 0.56 eV (77%) too low, the 5 splittings on the surface 0.29 eV (31%) too low and the 3 recombinations 0.28 eV (22%) too high. In rev-vdW-DF2, 29 differences between them of over 0.2 eV (0.87 on average) were 58% off, and 86% had the right sign. So rev-vdW-DF2 missed our pass mark (0.2 eV and 25%, with differences under 50% off and 85% right in sign). RPBE met it. Trends between faces are barely tested. No measured case had a halogen, a precursor or a large ligand, or was on Mo or a silicide.", "Against 9 binding energies of H, O and small molecules on Ru, Rh and Ir, derived from measurements, the mean absolute error was 0.33 eV (29% of the mean size) in rev-vdW-DF2, 0.49 (43%) in r²SCAN+rVV10, 0.33 (29%) in optB88-vdW and 0.29 (25%) in RPBE. In rev-vdW-DF2, all of them were too strong. RPBE's error is mostly that of NH₃ and two alkanes, which it binds too weakly or not at all. In rev-vdW-DF2, 7 differences between them of over 0.2 eV (0.61 on average) were 25% off, and 100% had the right sign. So rev-vdW-DF2 missed our pass mark (0.2 eV and 25%, with differences under 50% off and 85% right in sign). Trends between faces are barely tested. No measured case had a halogen, a precursor or a large ligand, or was on Mo or a compound."], "this_network": {"fragments": 35, "steps": {"with a saddle": 49, "with no saddle on their lowest proposed path": 1}, "layers": 10}, "how_steps_are_given": "Each functional's list is the reaction energy and the barrier (electronic, in eV), and log10 of the rate constant per second at 200, 300 and 400 °C. All are for the bare face, and count from reactants that lie apart, so crowding changes them. A rate is the constant times each reactant's coverage, and a landing's is for one site at its dose's pressure. The bonds and the prefactor are rev-vdW-DF2's, and the prefactor goes with the electronic barrier at 300 °C. The lists of fastest steps rank only scissions, chosen transfers and desorption, and not additions or most other reverse steps, which may be faster.", "cycle": {"simulation": "rev-vdW-DF2's at 275 °C", "outcome": "unlimited growth, off the film's composition, with solid C favoured; the co-reactant by itself, from the clean face, goes on depositing its own metal; the precursor by itself deposits more if its residues can form Ni3C (which is unstable to its elements at 300 °C, and so stands for an impure film)", "its last cycle's balance for each Ni atom, to two figures, without traces but with side reactions, which an endless supply of gas can make huge": "Ni(CH2CHCH2)2(g) + 3.4 Al(CH3)3(g) → 0.013 Ni2Al3(s) + 0.96 NiAl3(s) + 0.46 Al(s) + 8.1 C2H2(g) + 12 H2(g) + 0.08 CH3(g)", "route": "One closed route along that cycle's net flows, for one unit of NiAl3. Others run beside it, so its net reaction needn't be the balance.", "net": {"reaction": "Ni(CH2CHCH2)2(g) + 3 Al(CH3)3(g) → NiAl3(s) + 15/2 C2H2(g) + 11 H2(g)", "electronic energy, and free energy at 200, 300 and 400 °C with each gas at 1 bar, in eV": {"rev-vdW-DF2": [18.77, 8.17, 6.43, 4.67], "r²SCAN+rVV10": [20.59, 9.99, 8.25, 6.49], "optB88-vdW": [18.77, 8.16, 6.43, 4.66], "RPBE": [18.36, 7.76, 6.02, 4.26]}, "agreement": "The functionals agree on the sign at 300 °C, where they differ by up to 2.23 eV, or 33% of its mean size.", "by_other_methods": {"about": "Enthalpy at 298 K, partly from measurement. The gases and the solid's free atoms are in each method, in Gaussians, with rev-vdW-DF2's vibrations. The atoms condense by their elements' measured enthalpies of sublimation (CRC Handbook, 2000), and a compound forms from its elements in rev-vdW-DF2. It has no spin–orbit coupling, whose lowering of a heavy atom would put deposition further downhill. No rate or simulation uses it. Against the tabulated enthalpies of 12 reductions of gaseous halides and oxides by H₂, the mean absolute error was 0.46 eV (20% of the mean size) in ωB97M-V, 0.55 (23%) in ωB97M(2) and 0.35 (15%) in CCSD(T). So ωB97M-V missed our pass mark (0.5 eV and 15%). On the 26 reactions by which the slabs' methods were checked, the mean absolute error was 0.72 eV (21% of the mean size) in ωB97M-V, 0.85 (25%) in ωB97M(2) and 0.32 (9.4%) in CCSD(T). On the 3 that burn ligands, the mean absolute error was 1.68 eV (2.7% of the mean size) in ωB97M-V, 1.68 (2.7%) in ωB97M(2) and 0.32 (2.1%) in CCSD(T) (on the 1 that gave a value). No scored case had Rh or Ir. The double hybrid ωB97M(2) can break down on Ni and Co complexes: it gives 4.0 eV for Ni(CO)4 → Ni + 4 CO, over twice CCSD(T)'s 1.9. No scored case had Co.", "enthalpy_at_25_°C_eV": {"CCSD(T)": 16.24, "ωB97M-V": 16.64, "ωB97M(2)": 17.93}}}, "doses": [{"dose": "Ni(CH2CHCH2)2", "sum": "Ni(CH2CHCH2)2(g) + 3 Al* → NiAl3(s) + 3 C2H2(g) + 2 H2(g)", "steps": [{"step": "Ni(CH2CHCH2)2(g) → Ni(CH2CHCH2)2*", "rev-vdW-DF2": [-0.97, 0.0, 3.8, 3.8, 3.8], "r²SCAN+rVV10": [-1.1, 0.0, 3.8, 3.8, 3.8], "optB88-vdW": [-0.99, 0.0, 3.8, 3.8, 3.8], "RPBE": [0.56, 0.56, -7.2, -6.0, -5.2]}, {"step": "Ni(CH2CHCH2)2* → Ni(CH2CHCH2)* + CH2CHCH2*", "rev-vdW-DF2": [-0.45, 0.13, 11.9, 12.2, 12.5], "r²SCAN+rVV10": [-0.48, 0.22, 10.9, 11.4, 11.7], "optB88-vdW": [-0.46, 0.04, 12.9, 13.0, 13.1], "RPBE": [-0.67, 0.0, 13.0, 13.1, 13.1], "bonds_at_the_saddle": "Ni–C 2.50 Å", "log10_prefactor": 13.3}, {"step": "Ni(CH2CHCH2)* → Ni(CH2CHCH)* + H*", "rev-vdW-DF2": [0.55, 1.24, 0.4, 2.4, 3.9], "r²SCAN+rVV10": [0.41, 1.19, 1.0, 2.9, 4.3], "optB88-vdW": [0.65, 1.39, -1.2, 1.1, 2.7], "RPBE": [0.95, 1.52, -2.5, 0.0, 1.8], "bonds_at_the_saddle": "C–H 1.62 Å", "log10_prefactor": 13.3}, {"step": "Ni(CH2CHCH)* → Ni* + CH2CHCH*", "rev-vdW-DF2": [0.49, 0.89, 3.6, 5.3, 6.4], "r²SCAN+rVV10": [0.56, 1.04, 2.0, 3.9, 5.3], "optB88-vdW": [0.48, 0.83, 4.2, 5.7, 6.8], "RPBE": [0.56, 0.87, 3.8, 5.4, 6.5], "bonds_at_the_saddle": "Ni–C 2.42 Å", "log10_prefactor": 13.1}, {"step": "CH2CHCH2* → CH2CHCH* + H*", "rev-vdW-DF2": [0.18, 0.87, 4.7, 6.0, 7.0], "r²SCAN+rVV10": [0.0, 0.78, 5.6, 6.8, 7.7], "optB88-vdW": [0.27, 0.97, 3.6, 5.2, 6.2], "RPBE": [0.43, 1.09, 2.3, 4.1, 5.3], "bonds_at_the_saddle": "C–H 1.79 Å", "log10_prefactor": 13.7}, {"step": "CH2CHCH* → CHCHCH* + H*", "times": "2", "rev-vdW-DF2": [0.04, 0.65, 7.4, 8.4, 9.1], "r²SCAN+rVV10": [-0.08, 0.66, 7.2, 8.3, 9.1], "optB88-vdW": [0.07, 0.68, 7.1, 8.2, 9.0], "RPBE": [0.17, 0.71, 6.7, 7.9, 8.7], "bonds_at_the_saddle": "C–H 1.83 Å", "log10_prefactor": 14.1}, {"step": "CHCHCH* → C2H2* + CH*", "times": "2", "rev-vdW-DF2": [0.06, 0.96, 3.2, 4.9, 6.1], "r²SCAN+rVV10": [0.0, 0.92, 3.6, 5.3, 6.4], "optB88-vdW": [0.09, 1.05, 2.2, 4.1, 5.4], "RPBE": [0.0, 0.91, 3.8, 5.4, 6.5], "bonds_at_the_saddle": "C–C 1.90 Å", "log10_prefactor": 13.4}, {"step": "2 CH* → C2H2*", "rev-vdW-DF2": [-0.52, 0.97, 2.6, 4.4, 5.7], "r²SCAN+rVV10": [-0.52, 1.05, 1.7, 3.7, 5.1], "optB88-vdW": [-0.5, 0.96, 2.7, 4.5, 5.8], "RPBE": [-0.55, 0.98, 2.5, 4.3, 5.6], "bonds_at_the_saddle": "C–C 2.20 Å", "log10_prefactor": 13.0}, {"step": "C2H2* → C2H2(g)", "times": "3", "rev-vdW-DF2": [2.15, 2.15, -5.3, -1.4, 1.3], "r²SCAN+rVV10": [2.46, 2.46, -8.5, -4.1, -1.0], "optB88-vdW": [2.06, 2.06, -4.3, -0.6, 2.0], "RPBE": [1.46, 1.46, 2.0, 4.6, 6.5], "log10_prefactor": 17.5}, {"step": "2 H* → H2*", "times": "2", "note": "Its top is the highest of several saddles.", "rev-vdW-DF2": [0.57, 0.78, 5.4, 6.9, 7.9], "r²SCAN+rVV10": [0.86, 0.87, 4.4, 6.1, 7.3], "optB88-vdW": [0.44, 0.78, 5.5, 7.0, 8.0], "RPBE": [0.36, 0.74, 5.8, 7.3, 8.3], "bonds_at_the_saddle": "H–H 1.26 Å", "log10_prefactor": 13.8}, {"step": "H2* → H2(g)", "times": "2", "rev-vdW-DF2": [0.04, 0.04, 11.8, 11.7, 11.6], "r²SCAN+rVV10": [0.04, 0.04, 11.8, 11.7, 11.6], "optB88-vdW": [0.05, 0.05, 11.6, 11.6, 11.5], "RPBE": [-0.01, 0.0, 12.3, 12.1, 11.9], "log10_prefactor": 12.0}, {"step": "Ni* → Ni(s)", "reaction_energy_eV": {"rev-vdW-DF2": -0.96, "r²SCAN+rVV10": -1.2, "optB88-vdW": -0.92, "RPBE": -0.87}}, {"step": "1/3 Ni(s) + Al* → 1/3 NiAl3(s)", "times": "3", "reaction_energy_eV": {"rev-vdW-DF2": -0.74, "r²SCAN+rVV10": -0.82, "optB88-vdW": -0.7, "RPBE": -0.86}}]}, {"dose": "Al(CH3)3", "sum": "3 Al(CH3)3(g) → 3 Al* + 9/2 C2H2(g) + 9 H2(g)", "steps": [{"step": "Al(CH3)3(g) → Al(CH3)3*", "times": "3", "rev-vdW-DF2": [-0.91, 0.0, 5.0, 4.9, 4.9], "r²SCAN+rVV10": [-1.08, 0.0, 5.0, 4.9, 4.9], "optB88-vdW": [-0.93, 0.0, 5.0, 4.9, 4.9], "RPBE": [0.05, 0.05, -0.9, -0.6, -0.3]}, {"step": "Al(CH3)3* → Al(CH3)2* + CH3*", "times": "3", "rev-vdW-DF2": [-0.11, 0.13, 11.9, 12.1, 12.2], "r²SCAN+rVV10": [-0.26, 0.06, 12.5, 12.6, 12.7], "optB88-vdW": [0.0, 0.21, 11.0, 11.4, 11.6], "RPBE": [-0.08, 0.19, 11.2, 11.6, 11.8], "bonds_at_the_saddle": "Al–C 2.90 Å", "log10_prefactor": 13.2}, {"step": "Al(CH3)2* → Al(CH3)* + CH3*", "times": "3", "rev-vdW-DF2": [0.25, 0.42, 7.2, 8.0, 8.5], "r²SCAN+rVV10": [0.08, 0.36, 7.8, 8.5, 8.9], "optB88-vdW": [0.37, 0.45, 6.8, 7.7, 8.2], "RPBE": [0.39, 0.56, 5.7, 6.7, 7.4], "bonds_at_the_saddle": "Al–C 3.01 Å", "log10_prefactor": 11.7}, {"step": "Al(CH3)* → Al* + CH3*", "times": "3", "rev-vdW-DF2": [1.26, 1.47, -3.4, -0.7, 1.2], "r²SCAN+rVV10": [1.33, 1.69, -5.6, -2.5, -0.4], "optB88-vdW": [1.33, 1.47, -3.3, -0.6, 1.3], "RPBE": [1.63, 1.81, -6.9, -3.6, -1.3], "bonds_at_the_saddle": "Al–C 3.02 Å", "log10_prefactor": 12.3}, {"step": "CH3* → CH2* + H*", "times": "9", "rev-vdW-DF2": [0.4, 0.87, 5.1, 6.5, 7.5], "r²SCAN+rVV10": [0.36, 0.89, 5.0, 6.4, 7.5], "optB88-vdW": [0.43, 0.92, 4.6, 6.1, 7.2], "RPBE": [0.53, 0.96, 4.2, 5.8, 6.9], "bonds_at_the_saddle": "C–H 1.88 Å", "log10_prefactor": 14.2}, {"step": "CH2* → CH* + H*", "times": "9", "rev-vdW-DF2": [-0.35, 0.29, 10.6, 11.1, 11.4], "r²SCAN+rVV10": [-0.42, 0.27, 10.8, 11.2, 11.5], "optB88-vdW": [-0.31, 0.34, 10.1, 10.6, 11.0], "RPBE": [-0.32, 0.3, 10.5, 11.0, 11.3], "bonds_at_the_saddle": "C–H 1.61 Å", "log10_prefactor": 13.6}, {"step": "2 CH* → C2H2*", "times": "9/2", "values": "as above"}, {"step": "C2H2* → C2H2(g)", "times": "9/2", "values": "as above"}, {"step": "2 H* → H2*", "times": "9", "values": "as above"}, {"step": "H2* → H2(g)", "times": "9", "values": "as above"}]}]}, "competing_reactions": {"fastest_steps_of_each_reactant_and_ligand": {"Ni(CH2CHCH2)2*": [{"step": "Ni(CH2CHCH2)2* → Ni(CH2CHCH2)* + CH2CHCH2*", "values": "as above"}, {"step": "Ni(CH2CHCH2)2* → Ni(CH2CHCH2)2(g)", "rev-vdW-DF2": [0.97, 0.97, 7.8, 9.5, 10.7], "r²SCAN+rVV10": [1.1, 1.1, 6.4, 8.3, 9.7], "optB88-vdW": [0.99, 0.99, 7.5, 9.3, 10.5], "RPBE": [-0.56, 0.0, 13.0, 13.1, 13.1], "log10_prefactor": 18.0}, {"step": "Ni(CH2CHCH2)2* → Ni(CH2CHCH2)(CH2CHCH)* + H*", "rev-vdW-DF2": [-0.47, 0.64, 7.4, 8.4, 9.1], "r²SCAN+rVV10": [-0.69, 0.57, 8.2, 9.1, 9.7], "optB88-vdW": [-0.31, 0.77, 6.0, 7.3, 8.2], "RPBE": [-0.46, 0.75, 6.3, 7.5, 8.4], "bonds_at_the_saddle": "C–H 1.79 Å", "log10_prefactor": 14.1}], "Al(CH3)3*": [{"step": "Al(CH3)3* → Al(CH3)2* + CH3*", "values": "as above"}, {"step": "Al(CH3)3* → Al(CH3)3(g)", "rev-vdW-DF2": [0.91, 0.91, 8.6, 10.2, 11.2], "r²SCAN+rVV10": [1.08, 1.08, 6.8, 8.6, 9.9], "optB88-vdW": [0.93, 0.93, 8.4, 10.0, 11.0], "RPBE": [-0.05, 0.0, 13.0, 13.1, 13.1], "log10_prefactor": 18.2}], "CH2CHCH2*": [{"step": "CH2CHCH2* → CH2CHCH* + H*", "values": "as above"}], "CH3*": [{"step": "CH3* → CH2* + H*", "values": "as above"}, {"step": "CH3* → CH3(g)", "rev-vdW-DF2": [1.69, 1.69, -0.5, 2.4, 4.4], "r²SCAN+rVV10": [1.69, 1.69, -0.6, 2.4, 4.4], "optB88-vdW": [1.59, 1.59, 0.5, 3.3, 5.2], "RPBE": [1.12, 1.12, 5.5, 7.4, 8.7], "log10_prefactor": 17.2}]}, "the_precursor_alone": {"about": "One dose and purge of the precursor on the clean face at 400 °C, in rev-vdW-DF2's simulation.", "gases_given_off_less_taken_up_per_nm2": {"H2(g)": 7.5, "Ni(CH2CHCH2)2(g)": -1.6, "C2H2(g)": 0.59, "CH3CHCH2(g)": 0.017}, "left_on_each_nm2": {"C2*": 4.3}, "one_of_its_routes": "3/2 NiAl(s) + Ni(CH2CHCH2)2(g) → 1/2 Ni5Al3(s) + 3 C2H2(g) + 2 H2(g)", "steps": [{"step": "Ni(CH2CHCH2)2(g) → Ni(CH2CHCH2)2*", "values": "as above"}, {"step": "Ni(CH2CHCH2)2* → Ni(CH2CHCH2)* + CH2CHCH2*", "values": "as above"}, {"step": "Ni(CH2CHCH2)* → Ni(CH2CHCH)* + H*", "values": "as above"}, {"step": "Ni(CH2CHCH)* → Ni* + CH2CHCH*", "values": "as above"}, {"step": "CH2CHCH2* → CH2CHCH* + H*", "values": "as above"}, {"step": "CH2CHCH* → CHCHCH* + H*", "times": "2", "values": "as above"}, {"step": "CHCHCH* → C2H2* + CH*", "times": "2", "values": "as above"}, {"step": "2 CH* → C2H2*", "values": "as above"}, {"step": "C2H2* → C2H2(g)", "times": "3", "values": "as above"}, {"step": "2 H* → H2*", "times": "2", "values": "as above"}, {"step": "H2* → H2(g)", "times": "2", "values": "as above"}, {"step": "Ni* → Ni(s)", "values": "as above"}, {"step": "5/2 NiAl(s) → 1/2 Ni5Al3(s) + Al*", "times": "3/5", "reaction_energy_eV": {"rev-vdW-DF2": 1.19, "r²SCAN+rVV10": 1.42, "optB88-vdW": 1.12, "RPBE": 1.33}}, {"step": "2/3 Ni(s) + Al* → 1/3 Ni2Al3(s)", "times": "3/2", "reaction_energy_eV": {"rev-vdW-DF2": -1.22, "r²SCAN+rVV10": -1.33, "optB88-vdW": -1.2, "RPBE": -1.33}}, {"step": "5/9 Ni2Al3(s) → 2/9 Ni5Al3(s) + Al*", "times": "9/10", "reaction_energy_eV": {"rev-vdW-DF2": 0.91, "r²SCAN+rVV10": 1.05, "optB88-vdW": 0.9, "RPBE": 1.02}}]}, "by_thermodynamics": {"about": "Each reactant's most favourable overall reaction by itself or with the film, whatever its rate, among the calculated solids and this network's gases, by rev-vdW-DF2's free energy at 300 °C.", "Ni(CH2CHCH2)2": {"reaction": "3/2 NiAl(s) + Ni(CH2CHCH2)2(g) → 1/2 Ni5Al3(s) + 7/2 C(s) + 5/2 CH4(g)", "electronic energy, and free energy at 200, 300 and 400 °C with each gas at 1 bar, in eV": {"rev-vdW-DF2": [-4.17, -4.91, -5.05, -5.19], "r²SCAN+rVV10": [-4.21, -4.95, -5.09, -5.23], "optB88-vdW": [-4.21, -4.95, -5.1, -5.23], "RPBE": [-3.55, -4.29, -4.43, -4.57]}, "agreement": "The functionals agree on the sign at 300 °C, where they differ by up to 0.67 eV, or 14% of its mean size."}, "Al(CH3)3": {"reaction": "2 NiAl(s) + Al(CH3)3(g) → Ni2Al3(s) + 3/4 C(s) + 9/4 CH4(g)", "electronic energy, and free energy at 200, 300 and 400 °C with each gas at 1 bar, in eV": {"rev-vdW-DF2": [-1.76, -2.04, -2.1, -2.16], "r²SCAN+rVV10": [-1.78, -2.06, -2.12, -2.18], "optB88-vdW": [-1.71, -1.98, -2.04, -2.1], "RPBE": [-1.58, -1.86, -1.92, -1.98]}, "agreement": "The functionals agree on the sign at 300 °C, where they differ by up to 0.20 eV, or 10% of its mean size."}}, "decomposition_in_the_gas": {"method": "Single points in Gaussian bases in our DFT code, on PBE0-D3(BJ) structures, for the single steps that a search with the learned potential OrbMol-v2 found likeliest. Saddles have transition-state theory's rates, and bonds that break without one a ceiling, from rejoining at every collision. The rates are for 10 Pa of the vapour in 100 Pa of N2, and are forward ones alone, so less is lost where the products rejoin. Surfaces, chains and routes of several steps aren't counted, and can be far faster. Against 5 measured rates of silanes' and aluminium alkyls' eliminations at high pressure, the rates were off by a mean factor of 18.1 in ωB97M-V, 19.8 in PBE0-D3(BJ) and 86.0 in r²SCAN-D4. As free-energy barriers, in ωB97M-V, 8 differences between them of over 0.2 eV (0.68 on average) were 29% off, and 100% had the right sign. So ωB97M-V missed our pass mark (tenfold, with differences under 50% off and 85% right in sign). No transition metal's rate was checked, nor the slowing at low pressure. These rates aren't in the simulation.", "Ni(CH2CHCH2)2": {"fastest_at_400_°C": "Ni(CH2CHCH2)2 → Ni + CH2CHCH2CH2CHCH2", "doubts": ["Some of these results are doubtful; see the notes after them."], "log10 of a ceiling on the calculated channels' forward rate per second at 200, 300 and 400 °C": {"ωB97M-V": [-9.1, -4.5, -1.2], "PBE0-D3(BJ)": [-11.0, -6.0, -2.5], "r²SCAN-D4": [-18.6, -11.8, -7.0], "ωB97M(2)": [-25.7, -17.7, -12.1], "CCSD(T)": [-18.4, -12.1, -7.7]}, "notes_on_the_results": {"doubts": ["The fastest channel, Ni(CH2CHCH2)2 → Ni + CH2CHCH2CH2CHCH2, needs a change of spin, so its real rate may be lower by many powers of ten.", "ωB97M-V's energy of Ni(CH2CHCH2)2 → Ni + CH2CHCH2CH2CHCH2 is 84 kJ/mol below CCSD(T)'s 334 (both electronic), so the main value is unsure.", "The energy of Ni(CH2CHCH2)2 → Ni + CH2CHCH2CH2CHCH2 by ωB97M(2) lies 66 kJ/mol outside the other functionals' 250 to 357 (all electronic). Either side may be wrong."]}}, "Al(CH3)3": {"fastest_at_400_°C": "Al(CH3)3 → Al(CH3)2 + CH3", "log10 of a ceiling on the calculated channels' forward rate per second at 200, 300 and 400 °C": {"ωB97M-V": [-21.6, -14.8, -9.9], "PBE0-D3(BJ)": [-18.9, -12.6, -8.1], "r²SCAN-D4": [-17.6, -11.4, -7.1], "ωB97M(2)": [-21.1, -14.3, -9.6], "CCSD(T)": [-20.3, -13.7, -9.0]}}}}, "simulated_growth": {"about": "Simulated every 25 °C. Growth is the metal's atoms a nm² in the last cycle, and counts from 0.15. It's unlimited, as in chemical vapour deposition, if it's over 30 or if a dose of the precursor by itself still deposits over a quarter as much after 200 to 1,900 s of it, on the shared steps, which lack any traps or routes that this cycle's add. That deposit may then still be changing, by tenfold or more. What one reactant deposits otherwise is named at about that share, and etching is a net loss of the metal. Such rates assume an endless supply of gas. Self-limited growth needn't be saturated, since the cycle may clear the residues that stop a reactant by itself. A window is where growth is self-limited, the metal's share of the deposit is within 9 at.% of the film's, the precursor doesn't go on depositing with its residues, and no foreign solid is named. One is named only if it's favoured at the end of every dose (in unlimited growth, of the precursor's), among the elements and the incomplete set of compounds, nearly all binary, that were calculated. The face also has to hold over one atom a nm² of each of its foreign elements, even if only in whole ligands, so a solid may be favoured within a window too. Of several, the one that gains most for each of its atoms is named, though another may be more stable. All four functionals put every checked deposition from a halide, a carbonyl or RuO4 too far uphill, by about half of its enthalpy's mean size, so a lack of growth, or etching, may be false even where they agree.", "doubt": "Any metal from the precursor by itself grows at this compound face's rates, though it would soon cover the face, so such growth may be false. The precursor's carbon has no sink in the model's main runs, so any that stays shuts the face, and limits the growth by assumption. A lack of deposition by the precursor alone, or a window's upper end, is therefore no sign that it's stable. In the other limit, if its carbon can also become graphite with no barrier, which may be too easy, the precursor alone first goes on depositing at 150 °C in rev-vdW-DF2. Only bare C atoms and chains become graphite, so any other fragments can jam the face, and delay that by over 100 K.", "rev-vdW-DF2": {"outcomes": {"50 to 225 °C": "no growth of NiAl, with solid C favoured", "250 °C": "no growth of NiAl, with solid C favoured; the co-reactant by itself, from the clean face, goes on depositing its own metal", "275 to 300 °C": "unlimited growth, off the film's composition, with solid C favoured; the co-reactant by itself, from the clean face, goes on depositing its own metal; the precursor by itself deposits more if its residues can form Ni3C (which is unstable to its elements at 300 °C, and so stands for an impure film)", "325 °C": "no growth of NiAl, with solid C favoured; the co-reactant by itself, from the clean face, goes on depositing its own metal; the precursor by itself deposits more if its residues can form Ni3C (which is unstable to its elements at 300 °C, and so stands for an impure film)", "350 °C": "no growth of NiAl, with solid C favoured; the precursor by itself deposits more if its residues can form Ni3C (which is unstable to its elements at 300 °C, and so stands for an impure film)", "375 °C": "no growth of NiAl, with solid C favoured; the co-reactant by itself, from the clean face, goes on depositing its own metal", "400 °C": "no growth of NiAl, with solid C favoured", "425 to 450 °C": "the cycles deposit an excess of the co-reactant's metal, with solid C favoured", "475 to 500 °C": "no growth of NiAl, with solid C favoured", "525 to 550 °C": "no growth of NiAl, with solid C favoured; the co-reactant by itself, from the clean face, goes on depositing its own metal", "575 to 650 °C": "no growth of NiAl, with solid C favoured"}, "°C": [100, 150, 200, 250, 300, 350, 400], "Ni in a cycle": [0, 0, 0.0094, 0.069, 0.34, 0, 0], "Al in a cycle": [0, 0, 0.029, 0.22, 1.4, 0.15, 0.73], "Ni from the precursor alone, with no sink for its carbon": [0.011, 0, 0.0064, 0.067, 0.32, 0, 0], "the same if its residues can form solids": [0.011, 0, 0.0069, 0.086, 0.51, 0.75, 0], "Ni from the precursor alone, if its residues can form solids, and its carbon graphite, with no barrier": [0.011, 0.25, 3.2, 39, 420, 3300, 17000], "atoms from Al(CH3)3 alone, in one dose after a long exposure of the clean face": [0, 0, 0, 0.16, 1.3, 0.1, 0.07], "still_changing_in_the_last_cycle": "200 and 400 to 650 °C", "C left in broken ligands by its first dose": [6.4, 7.8, 8.6, 8.6, 8.6, 8.6, 8.6], "at_250_°C_where_the_cycles_give_no_growth": {"left_on_each_nm2": {"Al*": 13, "Al(CH3)*": 8.4, "C2*": 4.3}, "most_limiting_step": "C2H2* → C2H2(g), in the dose and purge of Al(CH3)3. Its barrier on the bare face is 2.15 eV. Made ten times faster both ways, it raises the growth a few cycles later from 0.069 to 0.61, the most of 20 tried that pile up no residue. Over the last 20 of 200 more cycles the mean growth is 0.62 with that haste, and 0.069 without."}}, "r²SCAN+rVV10": {"outcomes": {"50 to 325 °C": "no growth of NiAl, with solid C favoured", "350 to 375 °C": "no growth of NiAl, with solid C favoured; the co-reactant by itself, from the clean face, goes on depositing its own metal", "400 to 425 °C": "the cycles deposit an excess of the co-reactant's metal, with solid C favoured", "450 °C": "the cycles deposit an excess of the co-reactant's metal, with solid C favoured; the co-reactant by itself, from the clean face, goes on depositing its own metal", "475 °C": "no growth of NiAl, with solid C favoured; the co-reactant by itself, from the clean face, goes on depositing its own metal", "500 to 625 °C": "the cycles deposit an excess of the co-reactant's metal, with solid C favoured; the co-reactant by itself, from the clean face, goes on depositing its own metal", "650 °C": "the cycles deposit an excess of the co-reactant's metal, with solid C favoured"}, "°C": [100, 150, 200, 250, 300, 350, 400], "Ni in a cycle": [0, 0, 0, 0, 0, 0, 0], "Al in a cycle": [0, 0, 0, 0.0062, 0.045, 0.3, 1.6], "Ni from the precursor alone, with no sink for its carbon": [0, 0, 0, 0, 0, 0, 0], "Ni from the precursor alone, if its residues can form solids, and its carbon graphite, with no barrier": [0, 0.27, 2.1, 24, 280, 2400, 14000], "atoms from Al(CH3)3 alone, in one dose after a long exposure of the clean face": [0, 0, 0, 0, 0.028, 0.19, 0.07], "still_changing_in_the_last_cycle": "250 to 275, 400 to 475 and 625 to 650 °C", "C left in broken ligands by its first dose": [6.3, 6.8, 11, 8.6, 8.6, 8.6, 8.6], "at_375_°C_where_the_cycles_give_no_growth": {"left_on_each_nm2": {"Al*": 13, "Al(CH3)*": 8.3, "C2*": 5.3}, "most_limiting_step": "The face is still slowly filling with C, of which the doses remove less than they bring."}}, "optB88-vdW": {"outcomes": {"50 to 250 °C": "no growth of NiAl, with solid C favoured", "275 to 350 °C": "no growth of NiAl, with solid C favoured; the precursor by itself deposits more if its residues can form Ni3C (which is unstable to its elements at 300 °C, and so stands for an impure film)", "375 to 400 °C": "no growth of NiAl, with solid C favoured; the co-reactant by itself, from the clean face, goes on depositing its own metal", "425 to 450 °C": "the cycles deposit an excess of the co-reactant's metal, with solid C favoured; the co-reactant by itself, from the clean face, goes on depositing its own metal", "475 °C": "the cycles deposit an excess of the co-reactant's metal, with solid C favoured", "500 °C": "no growth of NiAl, with solid C favoured", "525 to 575 °C": "no growth of NiAl, with solid C favoured; the co-reactant by itself, from the clean face, goes on depositing its own metal", "600 to 625 °C": "the cycles deposit an excess of the co-reactant's metal, with solid C favoured", "650 °C": "no growth of NiAl, with solid C favoured"}, "°C": [100, 150, 200, 250, 300, 350, 400], "Ni in a cycle": [0, 0, 0.013, 0.032, 0, 0, 0], "Al in a cycle": [0, 0, 0.044, 0.054, 0.022, 0.11, 0.56], "Ni from the precursor alone, with no sink for its carbon": [0, 0.024, 0.019, 0.051, 0.52, 0, 0], "the same if its residues can form solids": [0, 0.024, 0.019, 0.065, 0.99, 3.7, 0], "Ni from the precursor alone, if its residues can form solids, and its carbon graphite, with no barrier": [0, 0.052, 1.5, 12, 110, 810, 3600], "atoms from Al(CH3)3 alone, in one dose after a long exposure of the clean face": [0, 0, 0.028, 0.022, 0.027, 0.076, 0.48], "still_changing_in_the_last_cycle": "225, 325 and 500 to 650 °C", "earlier_cycles_that_did_grow_where_the_last_doesn't,_if_ten_or_more": {"175 °C": 10, "275 °C": 12}, "C left in broken ligands by its first dose": [5.2, 5.1, 6.2, 8.5, 8.5, 8.6, 8.6], "at_400_°C_where_the_cycles_give_no_growth": {"left_on_each_nm2": {"Al*": 13, "Al(CH3)*": 6.4, "C2*": 5.3}, "most_limiting_step": "None was found within a few cycles, but making CHC* + H* → C2H2* ten times faster both ways helps later. Over the last 20 of 200 more cycles the mean growth is 17 with that haste, and 3.6e-05 without. No other step was followed so long."}}, "RPBE": {"outcomes": {"50 to 125 °C": "no growth of NiAl", "150 to 375 °C": "no growth of NiAl, with solid C favoured", "400 to 450 °C": "the cycles deposit an excess of the co-reactant's metal, with solid C favoured", "475 to 650 °C": "the cycles deposit an excess of the co-reactant's metal, with solid C favoured; the co-reactant by itself, from the clean face, goes on depositing its own metal"}, "°C": [100, 150, 200, 250, 300, 350, 400], "Ni in a cycle": [0, 0, 0, 0, 0, 0, 0], "Al in a cycle": [0, 0, 0, 0, 0.022, 0.44, 1.2], "Ni from the precursor alone, with no sink for its carbon": [0, 0, 0, 0, 0, 0, 0], "Ni from the precursor alone, if its residues can form solids, and its carbon graphite, with no barrier": [0, 0, 0, 0, 0, 0, 0], "atoms from Al(CH3)3 alone, in one dose after a long exposure of the clean face": [0, 0, 0, 0, 0.013, 0.1, 0.077], "still_changing_in_the_last_cycle": "475 to 650 °C", "C left in broken ligands by its first dose": [0, 0, 0, 0, 0, 0, 0], "at_375_°C_where_the_cycles_give_no_growth": {"left_on_each_nm2": {"Al*": 13, "Al(CH3)*": 4.9, "C2*": 2.6, "C*": 0.14}, "most_limiting_step": "None was found within a few cycles, but making CHC* + H* → C2H2* ten times faster both ways helps later. Over the last 20 of 200 more cycles the mean growth is 3.5e-05 with that haste, and 4.2e-08 without. No other step was followed so long."}}, "rev-vdW-DF2, if every adsorbate crowds every other": {"50 to 225 °C": "no growth of NiAl, with solid C favoured", "250 to 375 °C": "unlimited growth, with solid C favoured", "400 to 425 °C": "unlimited growth, off the film's composition, with solid C favoured", "450 to 600 °C": "unlimited growth, off the film's composition, with solid C favoured; the precursor by itself deposits more if its residues can form Ni3C (which is unstable to its elements at 300 °C, and so stands for an impure film)", "625 to 650 °C": "no growth of NiAl, with solid C favoured; the precursor by itself deposits more if its residues can form Ni3C (which is unstable to its elements at 300 °C, and so stands for an impure film)"}}, "one_simulated_cycle": {"about": "Cycle 100 of rev-vdW-DF2's simulation at 275 °C, on each nm². Only the largest amounts are given.", "doses": [{"dose": "Ni(CH2CHCH2)2", "gases_given_off_less_taken_up": {"C2H2(g)": 0.65, "H2(g)": 0.57, "Ni(CH2CHCH2)2(g)": -0.18, "Al(CH3)3(g)": 0.032}, "left_after_its_purge": {"Al*": 13, "Al(CH3)*": 7.8, "C2*": 4.3}, "change_in_solids": {"Al(s)": -0.26, "NiAl3(s)": 0.17}}, {"dose": "Al(CH3)3", "gases_given_off_less_taken_up": {"H2(g)": 1.6, "C2H2(g)": 0.82, "Al(CH3)3(g)": -0.65, "CH3(g)": 0.013}, "left_after_its_purge": {"Al*": 13, "Al(CH3)*": 8.1, "C2*": 4.3}, "change_in_solids": {"Al(s)": 0.34}}]}, "simulated_window_up_to_400_°C": {"rev-vdW-DF2": "none", "r²SCAN+rVV10": "none", "optB88-vdW": "none", "RPBE": "none", "agreement": "No functional has one.", "rev-vdW-DF2, if every adsorbate crowds every other": "none"}}